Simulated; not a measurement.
{"film": "amorphous HfAl₂O₅", "guest": "Ir", "method": "Plane-wave PAW DFT in our DFT code, at Γ, in fixed periodic cells with one added atom of the guest. Many starts were proposed by a learned potential, and r²SCAN found every structure here, with a cutoff of 330 eV, coarse grids and a held total spin. Energies are single points at those structures, with a free spin and the program's search for lower electronic states, in r²SCAN, r²SCAN+rVV10 and PBEsol at 570 eV, and in HSE06 and DD-PBE0 at 510 eV. (The cutoffs are smooth, and the program's warnings quote their upper ends, 10% higher.) Another method may prefer another site, spin or path than r²SCAN's. DD-PBE0 is PBE0 with 1/ε∞ of exact exchange, here 0.3. A full shell with a wide gap was tested for a magnetic state only in r²SCAN. There is no spin–orbit coupling, and no thermal or zero-point term. A cell's highest filled and lowest empty Kohn–Sham levels are given where they lie at the guest, shifted for its images, which can put them outside the gap.", "cells": "The film is modelled by 6 periodic cells, with no surface, which were chosen from 8 for a low energy and a wide gap. First the learned potential PET-MAD-S 1.6 quenched them from the melt at a median rate of about 70 K/ps, with springs to keep hot anions from pairing. r²SCAN, in an earlier build of our DFT code, then aged each by keeping whichever of over 100 local disturbances lowered it, and r²SCAN+rVV10 relaxed it to zero stress. This record uses 2 of them.", "check_against_measurements": "We found no measured energy of solution or charge level to check these against. Ten ions' bonds in silica, two silicate glasses and As₂Se₃ were a mean of 3.7% from those in X-ray absorption, and mostly too long, which missed our mark of 3%. The measured ions have compensating charges nearby, which these lack, and six are in a glass of another composition.", "known_errors": "Cells scatter by a median 0.14 eV, and in 10 trials another seed's first search moved the stablest energy by a mean of 0.15 eV (each about 6% of a typical one), and at worst by 0.65 eV. In cells four times as large, 9 energies at charge +1 moved by a mean of 0.02 eV (about 1%), 16 at +2 by 0.10 eV (2%), and 10 at higher charges by 0.25 eV (5%), and at worst by 0.53 eV. About a tenth of charged sites have a potential that is centred away from the guest, and can be further off. VASP's r²SCAN, at the same structures, differed from 21 energies of solution by a mean of 0.04 eV (1.5%). A search twice as hard found a site over 0.1 eV lower for 16 of 81 charges, and ended that much higher for 3. Real films have rarer and deeper sites, and other defects, than a few small cells do, and their density may differ.", "film_alone": {"atoms_in_a_cell": {"Al": 28, "Hf": 14, "O": 70}, "density_g_per_cm3": 5.83, "r²SCAN_permittivity_at_Γ_as_a_median_of_three_cells": {"static": 13.56, "optical": 3.38}, "gap_at_Γ_eV": {"r²SCAN": 4.77, "r²SCAN+rVV10": 4.72, "PBEsol": 4.12, "HSE06": 5.89, "DD-PBE0": 7.15}}, "definitions": "An energy of solution is that of moving one atom from its own crystal (fcc Ir, relaxed in each semilocal method on a dense mesh), or from the vacuum, to the lowest site found in a cell. Any electrons go to or from the middle of that method's gap. A real contact sets another Fermi level, and each eV higher adds the charge × 1 eV, so a negative energy needn't mean that the metal dissolves. A charge is the whole cell's, and needn't be the guest's oxidation state. Its images are corrected by Kumagai and Oba's scheme. Charges from −1 to +3 were tried. A learned potential relaxed over 100 starts in a cell, in its voids and its bonds, and at each charge r²SCAN relaxed the lowest few and some others. In cell 1 r²SCAN also started from low sites found there for Sn, Ga, Mo and Ir. In cell 2 r²SCAN also started from low sites found there for Ta, Au, Pt and Ru. The guest replaces no atom, so a slow reaction with the film could end lower. A charge has values only if r²SCAN leaves no loose electron, hole or spin in the film in at least half of the cells, though the film's own bonds may take up or give a pair of electrons. A level under 0 or over the gap lies in a band. Two of the film's atoms count as bonded up to 0.33 Å over their covalent radii's sum, unless both are Si, Ge, B or P and they share two or more N, O or C neighbours. A bond is listed as broken or made only if their distance also changes by over 0.5 Å, and a metal's contacts with metals, Si or Ge aren't listed.", "stablest_charge_at_mid-gap": {"r²SCAN": "+1", "r²SCAN+rVV10": "+1", "PBEsol": "+1", "HSE06": "+1", "DD-PBE0": "+1"}, "its_mean_energy_of_solution_eV": {"from_its_crystal": {"r²SCAN": 2.3, "r²SCAN+rVV10": 2.18, "PBEsol": 2.32}, "from_the_free_atom": {"r²SCAN": -4.8, "r²SCAN+rVV10": -5.39, "PBEsol": -6.06, "HSE06": -4.46, "DD-PBE0": -4.44}}, "references'_moments_μB": {"the_free_atom": 3.0}, "mean_charge_levels_over_the_valence_edge_eV": {"r²SCAN": {"+3/+2": 1.01, "+2/+1": 1.47, "+1/−1": 2.91}, "r²SCAN+rVV10": {"+3/+2": 0.98, "+2/+1": 1.46, "+1/−1": 2.92}, "PBEsol": {"+3/+2": 0.81, "+2/+1": 1.1, "+1/−1": 2.56}, "HSE06": {"+3/+2": 1.85, "+2/+1": 2.26, "+1/−1": 3.77}, "DD-PBE0": {"+3/+2": 2.54, "+2/+1": 2.98, "+1/−1": 4.5}}, "methods_agree_on": {"the_stablest_charge": true, "the_sign_from_its_crystal": true, "the_sign_from_the_free_atom": true}, "by_charge": {"−1": {"mean_from_its_crystal_eV": {"r²SCAN": 3.35, "r²SCAN+rVV10": 3.29, "PBEsol": 3.31}, "mean_from_the_free_atom_eV": {"r²SCAN": -3.75, "r²SCAN+rVV10": -4.28, "PBEsol": -5.07, "HSE06": -2.82, "DD-PBE0": -2.58}, "r²SCAN_lowest_sites": {"cell 1": {"charge_correction_in_that_eV": 0.13, "film's_bonds_changed": {"broken": {"Al–O": 2, "Hf–O": 2}, "made": {"Al–O": 2, "Hf–O": 2}}, "neighbours_Å": "O 2.03, O 2.03, O 2.50, Hf 2.55, Hf 2.62, Al 2.79", "guest's_Bader_charge_e": -0.44, "cell's_moment_μB": 0, "highest_filled_level": {"over_the_film's_valence_edge_eV": 1.63, "share_on_the_guest": 0.61}, "atoms_within_3.6_Å_of_the_guest_xyz": "O -1.32 -0.04 1.54; O 1.45 -0.62 -1.28; O -0.49 -2.38 0.55; Hf 0.36 2.52 -0.12; Hf -2.35 -1.16 -0.09; Hf 1.62 -2.23 0.18; Hf -0.16 -0.66 -2.68; Al 2.01 0.19 1.92; O 1.42 1.81 1.73; O 1.01 -1.26 2.39; O -2.13 -0.43 -2.17; O 2.94 -0.82 0.84; Al 2.52 0.84 -1.91; O -1.72 2.83 -0.23; O 2.23 2.33 -0.84; O -0.28 -2.65 -2.04; O 1.20 0.89 -3.12; Al -1.53 1.08 2.95; Hf -0.86 -2.05 2.76; O -0.14 2.90 -2.04"}, "cell 2": {"from_its_crystal_eV": 2.66, "charge_correction_in_that_eV": 0.14, "film's_bonds_changed": {"broken": {"Al–O": 9, "Hf–O": 10}, "made": {"Al–O": 14, "Hf–O": 8}}, "guest's_Bader_charge_e": -0.34, "cell's_moment_μB": 0, "highest_filled_level": {"over_the_film's_valence_edge_eV": 2.4, "share_on_the_guest": 0.59}, "atoms_within_3.6_Å_of_the_guest_xyz": "O -0.28 -1.84 0.84; O 0.85 1.45 -1.17; O 1.29 1.28 1.43; Hf -2.40 0.53 0.52; Hf 1.02 -0.23 -2.44; Hf -1.39 -2.22 -0.90; O -1.54 2.50 0.98; O 0.15 -2.06 -2.33; Hf 1.66 2.79 0.19; O -2.15 -0.10 2.44; O -2.91 -1.44 0.41; O 2.49 -1.59 -1.69; Hf 1.24 -2.44 2.08; O 2.60 -1.03 2.06; O -0.70 0.63 -3.44; Al -1.60 3.13 -0.63"}}}, "0": {"mean_from_its_crystal_eV": {"r²SCAN": 3.05, "r²SCAN+rVV10": 2.97, "PBEsol": 3.14}, "mean_from_the_free_atom_eV": {"r²SCAN": -4.05, "r²SCAN+rVV10": -4.61, "PBEsol": -5.23, "HSE06": -3.38, "DD-PBE0": -3.26}, "r²SCAN_lowest_sites": {"cell 2": {"from_its_crystal_eV": 2.36, "film's_bonds_changed": {"broken": {"Al–O": 9, "Hf–O": 10}, "made": {"Al–O": 14, "Hf–O": 8}}, "neighbours_Å": "O 1.98, O 2.05, O 2.15, Hf 2.63", "guest's_Bader_charge_e": 0.03, "cell's_moment_μB": 1.0, "guest's_Hirshfeld_moment_μB": 0.65, "highest_filled_level": {"over_the_film's_valence_edge_eV": 1.73, "share_on_the_guest": 0.48}, "lowest_empty_level": {"over_the_film's_valence_edge_eV": 3.09, "share_on_the_guest": 0.55}, "atoms_within_3.6_Å_of_the_guest_xyz": "O -0.37 -1.84 0.62; O 0.77 1.44 -1.24; O 1.04 1.36 1.30; Hf -2.53 0.57 0.44; Hf 0.90 -0.16 -2.56; Hf -1.62 -2.28 -1.03; O -0.03 -1.96 -2.34; O -1.66 2.52 0.86; Hf 1.54 2.87 0.07; O 2.45 -1.00 1.92; O -2.29 -0.08 2.34; Hf 1.12 -2.43 1.95; O -3.02 -1.40 0.29; O 2.34 -1.57 -1.82; Al 0.95 1.71 3.02"}}}, "+1": {"mean_from_its_crystal_eV": {"r²SCAN": 2.3, "r²SCAN+rVV10": 2.18, "PBEsol": 2.32}, "mean_from_the_free_atom_eV": {"r²SCAN": -4.8, "r²SCAN+rVV10": -5.39, "PBEsol": -6.06, "HSE06": -4.46, "DD-PBE0": -4.44}, "r²SCAN_lowest_sites": {"cell 1": {"charge_correction_in_that_eV": 0.06, "film's_bonds_changed": {"broken": {"Al–O": 12, "Hf–O": 6}, "made": {"Al–O": 5, "Hf–O": 7}}, "neighbours_Å": "O 2.04, O 2.08, O 2.13, O 2.15, Hf 2.65", "guest's_Bader_charge_e": 0.43, "cell's_moment_μB": 0, "highest_filled_level": {"over_the_film's_valence_edge_eV": 1.36, "share_on_the_guest": 0.74}}, "cell 2": {"from_its_crystal_eV": 1.82, "charge_correction_in_that_eV": 0.08, "film's_bonds_changed": {"broken": {"Al–O": 9, "Hf–O": 8}, "made": {"Al–O": 13, "Hf–O": 5}}, "neighbours_Å": "O 2.00, O 2.04, O 2.13, O 2.19, Hf 2.70", "guest's_Bader_charge_e": 0.48, "cell's_moment_μB": 0, "highest_filled_level": {"over_the_film's_valence_edge_eV": 1.35, "share_on_the_guest": 0.68}, "lowest_empty_level": {"over_the_film's_valence_edge_eV": 3.85, "share_on_the_guest": 0.28}}}}, "+2": {"mean_from_its_crystal_eV": {"r²SCAN": 3.22, "r²SCAN+rVV10": 3.08, "PBEsol": 3.28}, "mean_from_the_free_atom_eV": {"r²SCAN": -3.89, "r²SCAN+rVV10": -4.49, "PBEsol": -5.1, "HSE06": -3.77, "DD-PBE0": -3.85}, "r²SCAN_lowest_sites": {"cell 1": {"charge_correction_in_that_eV": 0.34, "film's_bonds_changed": {"broken": {"Al–O": 15, "Hf–O": 6}, "made": {"Al–O": 6, "Hf–O": 7}}, "neighbours_Å": "O 1.95, O 2.05, O 2.06, O 2.12, O 2.66", "guest's_Bader_charge_e": 0.87, "cell's_moment_μB": 1.0, "guest's_Hirshfeld_moment_μB": 0.73, "highest_filled_level": {"over_the_film's_valence_edge_eV": 0.64, "share_on_the_guest": 0.67}, "lowest_empty_level": {"over_the_film's_valence_edge_eV": 1.6, "share_on_the_guest": 0.67}, "atoms_within_3.6_Å_of_the_guest_xyz": "O 0.09 -1.06 1.64; O -0.19 -1.50 -1.38; O -0.05 0.87 -1.87; O 0.16 1.44 1.54; O 2.43 -1.00 -0.42; Hf -2.00 1.38 1.32; Al -1.97 -1.67 -1.23; Al 1.40 -2.35 -1.08; Al 0.77 0.25 2.84; O -2.12 -2.22 0.38; Al -1.82 1.54 -2.11; Al -1.31 -2.14 1.99; O -2.27 2.26 -0.56; Al 0.70 2.65 -1.76; O -2.61 -0.17 -1.97; Al 0.34 -0.67 -3.19; O -2.26 -0.46 2.44; O 2.33 1.98 -1.43; O 2.37 -0.46 2.41; O 0.23 3.40 -0.20"}, "cell 2": {"from_its_crystal_eV": 2.78, "charge_correction_in_that_eV": 0.4, "film's_bonds_changed": {"broken": {"Al–O": 10, "Hf–O": 8}, "made": {"Al–O": 13, "Hf–O": 5}}, "neighbours_Å": "O 1.95, O 1.99, O 2.06, O 2.07, Hf 2.91", "guest's_Bader_charge_e": 0.89, "cell's_moment_μB": 1.0, "guest's_Hirshfeld_moment_μB": 0.75, "highest_filled_level": {"over_the_film's_valence_edge_eV": 0.5, "share_on_the_guest": 0.62}, "lowest_empty_level": {"over_the_film's_valence_edge_eV": 1.46, "share_on_the_guest": 0.66}, "atoms_within_3.6_Å_of_the_guest_xyz": "O 0.21 -1.75 0.84; O -0.86 0.78 1.61; O -0.19 2.01 -0.43; O 0.31 -1.16 -1.69; Hf 2.61 0.37 1.24; Hf -2.20 1.96 0.42; Hf 1.76 -2.40 -0.46; O 1.32 -0.23 2.71; O -3.10 -0.05 0.30; Al 1.35 2.96 -0.27; O 1.93 2.40 1.26; Al -0.57 2.65 -2.13; O -2.25 2.21 -1.67; Al -0.95 -2.60 -2.25"}}}, "+3": {"mean_from_its_crystal_eV": {"r²SCAN": 4.59, "r²SCAN+rVV10": 4.46, "PBEsol": 4.53}, "mean_from_the_free_atom_eV": {"r²SCAN+rVV10": -3.12, "PBEsol": -3.84, "HSE06": -2.67, "DD-PBE0": -2.81}, "r²SCAN_lowest_sites": {"cell 1": {"charge_correction_in_that_eV": 0.86, "film's_bonds_changed": {"broken": {"Al–O": 9, "Hf–O": 3}, "made": {"Al–O": 5, "Hf–O": 5}}, "neighbours_Å": "O 2.04, O 2.06, O 2.14, O 2.16, O 2.16, O 2.26", "guest's_Bader_charge_e": 1.35, "cell's_moment_μB": 0, "highest_filled_level": {"over_the_film's_valence_edge_eV": 0.08, "share_on_the_guest": 0.7}, "lowest_empty_level": {"over_the_film's_valence_edge_eV": 2.75, "share_on_the_guest": 0.57}}, "cell 2": {"charge_correction_in_that_eV": 1.18, "film's_bonds_changed": {"broken": {"Al–O": 11, "Hf–O": 10}, "made": {"Al–O": 14, "Hf–O": 8}}, "neighbours_Å": "O 1.86, O 1.92, O 1.98, O 2.02, Hf 3.02", "guest's_Bader_charge_e": 1.25, "cell's_moment_μB": 2.0, "guest's_Hirshfeld_moment_μB": 1.28, "highest_filled_level": {"over_the_film's_valence_edge_eV": -0.1, "share_on_the_guest": 0.53}, "lowest_empty_level": {"over_the_film's_valence_edge_eV": 0.93, "share_on_the_guest": 0.61}}}}}, "doubts": ["Some of these results are doubtful; see the notes after them."], "notes_on_the_results": {"doubts": ["At charge −1 in cell 1, a site that was lower only by the film's own settling was passed over.", "At charge 0 in cell 1, the film ends 0.85 eV lower in r²SCAN once the guest is taken out again, and that gain isn't counted.", "At charge +1 in cell 1, the film ends 0.78 eV lower in r²SCAN once the guest is taken out again, and that gain isn't counted.", "At charge +2 in cell 1, the film ends 0.78 eV lower in r²SCAN once the guest is taken out again, and that gain isn't counted.", "At charge +3 in cell 1, the film ends 0.98 eV lower in r²SCAN once the guest is taken out again, and that gain isn't counted.", "At charge +3, the cells' sites rank quite differently in PBEsol than in r²SCAN, so the mean there is probably too high, and its levels unsure."]}, "run_times": ["the guest's starting places, by geometry alone, 2 runs: 6 to 7 s each on 4 vCPUs (AMD EPYC).", "relaxations with a learned potential, and not DFT, 20 runs (113 atoms): 4 to 27 s each on one shared H100.", "relaxations at each charge, in r²SCAN at the searches' cutoff, in our DFT code, 2 runs (113 atoms): 205 to 221 s each on one H100.", "relaxations at each charge, in r²SCAN at the searches' cutoff, in our DFT code, 13 runs (113 atoms): 884 to 3,673 s each on 4 vCPUs (AMD EPYC 9755).", "relaxations of the film with the guest taken out, in r²SCAN at the searches' cutoff, in our DFT code, 8 runs (112 atoms): 116 to 1,223 s each on 4 vCPUs (AMD EPYC 9755).", "single points in r²SCAN, with the search for lower states, in our DFT code, 8 runs (112 atoms): 84 to 549 s each on 8 vCPUs (AMD EPYC 9755).", "single points in r²SCAN, then r²SCAN+rVV10, then PBEsol, with the search for lower states, in our DFT code, 12 runs (112 to 113 atoms): 82 to 591 s each on 8 vCPUs (AMD EPYC, AMD EPYC 9755).", "single points in HSE06, then DD-PBE0, with the search for lower states, in our DFT code, 2 runs (112 atoms): 20 to 22 s each on one H200.", "single points in HSE06, then DD-PBE0, with the search for lower states, in our DFT code, 10 runs (113 atoms): 31 to 58 s each on one H100.", "the free atom in r²SCAN, in our DFT code (1 atoms): 272 s on 8 vCPUs (AMD EPYC).", "the free atom in r²SCAN+rVV10, in our DFT code (1 atoms): 353 s on 8 vCPUs (AMD EPYC).", "the free atom in PBEsol, in our DFT code (1 atoms): 389 s on 8 vCPUs (AMD EPYC).", "the free atom in HSE06, in our DFT code (1 atoms): 138 s on 8 vCPUs (AMD EPYC).", "the free atom in DD-PBE0, in our DFT code (1 atoms): 127 s on 8 vCPUs (AMD EPYC).", "the guest's own crystal, relaxed in r²SCAN, in our DFT code (1 atoms): 13 s on 8 vCPUs (AMD EPYC).", "the guest's own crystal, relaxed in r²SCAN+rVV10, in our DFT code (1 atoms): 15 s on 8 vCPUs (AMD EPYC).", "the guest's own crystal, relaxed in PBEsol, in our DFT code (1 atoms): 10 s on 8 vCPUs (AMD EPYC)."]}